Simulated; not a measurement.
{"formula": "K3Zn2HF6", "space_group": "I4/mmm", "property": "refractive index and optical absorption", "method": {"name": "r²SCAN by independent particles, moved to HSE06's gap, without excitons, local fields, phonons or spin–orbit coupling", "program": "dft", "known_error": "In our tests on 54 crystals with direct gaps over 1.2 eV, it missed the refractive index measured below the gap by 3% on average, while Abbe numbers were about a quarter too high, and absorption near the edge was often only half the measured."}, "notes": ["The onsets rest on HSE06's gap, which is too narrow in such halides, and leave out excitons, which lower a real edge and so take back part of that error. In our tests on five, that gap lay from 1.5 eV under the measured edge of absorption to 0.3 above it.", "Coordinates of k are in the reciprocal axes of the conventional cell.", "The remaining notes are on the crystal's structure and ground state.", "The gap of a halide in r²SCAN is typically 25 to 35% too narrow, by our tests."], "values": {"refractive_index_at_long_wavelengths": 1.5, "electronic_permittivity": 2.26, "refractive_index_at_589_nm": 1.52, "refractive_index_at_589_nm_by_polarisation": {"across c": 1.5, "along c": 1.55}, "birefringence_at_long_wavelengths": 0.04, "birefringence_at_589_nm": 0.045, "abbe_number": 63, "onset_of_direct_absorption_at_1_per_μm_eV": 6.45, "onset_above_band_gap_eV": 1.33, "onset_of_direct_absorption_at_10_per_μm_eV": 6.55, "direct_absorption_at_589_nm_per_μm": 0, "efficiency_of_an_ideal_solar_cell_0.5_μm_thick_by_direct_absorption_percent": 0.0}, "structure": {"cell": {"a": 4.141, "c": 19.905}, "sites": [["K", "2a", 0, 0, 0], ["K", "4e", 0, 0, 0.1822], ["Zn", "4e", 0, 0, 0.4128], ["H", "2b", 0, 0, 0.5], ["F", "4e", 0, 0, 0.3127], ["F", "8g", 0, 0.5, 0.0904]], "relaxed_in": "r²SCAN", "starting_structure": "a calculated one, made by putting other elements into a structure from the Materials Project or the Crystallography Open Database and relaxing it with the learned potential PET-OMat"}, "ground_state": {"method": "r²SCAN", "program": "dft", "energy_above_hull_meV_per_atom": 28, "magnetic_order": "none"}, "notes_on_the_results": {"notes": ["Every transition is moved up by 1.18 eV, which makes the least direct gap 6.45 eV, as in HSE06. The band gap in HSE06 is 5.12 eV, and without phonons nothing is absorbed between the two.", "The transition across r²SCAN's least direct gap, at the zone-boundary point k = (0, 0, 1), is allowed: its Kane energy 2|p|²/m is 1.94 eV, as a mean over polarisations (0.00 across c and 5.8 along c).", "Some polarisation reaches 1 per μm at 6.45 eV, and at 7.42 eV all of them do, a spread of 0.97 eV. By axis, it is first reached at 7.42 eV across c and 6.45 eV along c.", "Up to 13 eV, the mean ε₂, smoothed by 0.1 eV, has peaks of 0.80 at 6.8 eV, 1.6 at 8.8 eV, 1.2 at 10.4 eV and 1.4 at 11.4 eV."]}, "run_times": {"this_property": ["HSE06 single point with band energies (12 atoms, 49 k-points, bands at 4 k-points): 12 s on 16 vCPUs (AMD EPYC).", "r²SCAN single point with independent-particle optics (12 atoms, 100 k-points, 50-point k-mesh for the optics, 84 bands, k·p interpolation between the k-points): 19 s on 4 vCPUs (Intel Xeon).", "r²SCAN single point with independent-particle optics (12 atoms, 100 k-points, 1 k-point for the optics, 24 empty bands): 7 s on 4 vCPUs (Intel Xeon).", "Together these used 4.9 vCPU-minutes."]}}